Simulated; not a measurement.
{"formula": "Hg2ZnTe3", "space_group": "Cc", "property": "point defect", "of": {"defect": "Li on Hg's site", "site": ["Hg", "4a", 0, 0.0847, 0]}, "method": {"name": "r²SCAN+rVV10 supercell at one k-point, searched from several starting structures in PBEsol, corrected for its size, and set against HSE06's band edges", "program": "VASP 6.6.1, with our DFT code for the band edges and the permittivity, and pydefect 0.10.1 for the correction", "known_error": "Twenty-four acceptors' levels were 0.26 eV from measured ones on average, and mostly too deep; formation energies were 0.5 eV off for Schottky and Frenkel pairs, nearly all in halides, and a like calculation of neutral oxygen vacancies was 0.8 eV off."}, "notes": ["Only the nearest neighbours are listed, so longer bonds may be left out.", "The remaining notes are on the crystal's structure and ground state.", "With spin–orbit coupling a gap in r²SCAN+rVV10 is usually too narrow, so it needn't be nearer the real one than the gap without."], "caution": "Some of these results are doubtful; see the notes after them.", "structure": {"cell": {"a": 7.79, "b": 13.539, "c": 7.785, "beta": 109.25}, "sites": [["Hg", "4a", 0, 0.0847, 0], ["Hg", "4a", 0.0037, 0.2551, 0.4996], ["Zn", "4a", 0.0009, 0.42, 0.9984], ["Te", "4a", 0.1163, 0.4261, 0.3588], ["Te", "4a", 0.1212, 0.2603, 0.8824], ["Te", "4a", 0.1428, 0.0846, 0.3833]], "relaxed_in": "r²SCAN+rVV10", "starting_structure": "a calculated one from the Alexandria database"}, "values": {"host_band_gap_eV": 0.66, "stable_charges": [0, -1], "transition_levels": [{"charges": "0/-1", "above_valence_band_eV": 0.01, "below_conduction_band_eV": 0.65, "kind": "shallow acceptor"}], "formation_energy_with_fermi_level_at_valence_band_top_eV": {"0": 0.57, "-1": 0.59}, "formation_energy_with_fermi_level_in_mid_gap_eV": 0.26, "growth_for_these_energies": {"favours_the_defect": "most", "chemical_potentials_from_elements_at_0_K_eV": {"Li": -1.77, "Hg": -0.32}, "in_equilibrium_with": ["elemental Te", "solid HgTe from the Materials Project", "solid Li₂Te from the Materials Project"]}}, "ground_state": {"method": "r²SCAN+rVV10", "program": "our DFT code", "energy_above_hull_meV_per_atom": 5, "magnetic_order": "none"}, "notes_on_the_results": {"notes": ["Charges from +1 to −1 were calculated, in a supercell of 48 atoms whose images lie 11.9 Å apart. There, at one mean-value k-point, away from Γ, VASP relaxed nine defect structures with PBEsol, and then, with r²SCAN+rVV10, the best at each charge that the defect held. A relaxation stops, often at its first step in the second functional, once it is predicted to gain under 4 meV more in the first or 8 meV in the second, and that gain is counted. One that runs out of steps may have up to 50 meV left. The size correction (after Kumagai and Oba) uses a static permittivity of 16.3 to 16.6 by axis, from our DFT code's perturbation theory with r²SCAN. That functional gives this crystal a direct gap of only 0.23 eV, so the permittivity is a rough one, from a coarse k-mesh that avoids the points of high symmetry. Of two sites it is on the one that is lowest at a charge of −1, by 0.01 eV in PBEsol. Its other charges were started only there, and on another site its levels may differ.", "Aligned by the mean electrostatic potential, HSE06's valence-band top lies 0.21 eV below r²SCAN+rVV10's, and its conduction-band bottom 0.24 eV above r²SCAN+rVV10's, whose gap is 0.20 eV with the supercell's settings. Spin–orbit coupling is left out, and may narrow that gap by up to a few tenths of an eV. Unless it is said below, a deep level stays put while those edges move, so its depth changes by that edge's shift.", "The level (0/−1) is shallow: no deeper state of its hole was found by a search that began in PBEsol, and a hydrogen-like model with a calculated band mass of 0.29 free-electron masses binds it by roughly 0.014 eV.", "At a charge of −1, it has 4 Te at 2.72 Å, where Hg had 4 Te at 2.82 Å.", "These energies put the crystal 5 meV per atom above its competing phases of other formulas, which is within the functional's error, so it is taken as level with them, which narrows the chemical potentials' range or fixes them.", "With the Fermi level less than 0.07 eV below the conduction-band bottom its energy is below zero, so it would form until it had pushed the Fermi level back.", "The remaining notes are on the crystal's structure and ground state.", "In r²SCAN+rVV10, a gap as narrow as this crystal's is often half the real one, or less."]}, "run_times": {"this_property": ["Our DFT code, r²SCAN single point, 2 runs (12 atoms): 32 s (3×3×3 k-mesh) and 72 s (108 k-points) on 4 vCPUs (Intel Xeon).", "Our DFT code, r²SCAN single point with band energies, 4 runs (12 atoms): from 21 s (60 k-points, bands at 4 k-points) to 75 s (4×4×4 k-mesh, bands at 94 k-points) on 4 vCPUs, summing to 2.6 min.", "Our DFT code, HSE06 single point (12 atoms, 36 k-points): 1.7 min on 16 vCPUs (AMD EPYC).", "Our DFT code, HSE06 single point with band energies (12 atoms, 36 k-points, bands at 5 k-points): 4.6 min on 16 vCPUs (Intel Xeon).", "Our DFT code, r²SCAN DFPT permittivity and Born charges with their ground state (12 atoms, 3×3×3 k-mesh): 14 min on 4 vCPUs (AMD EPYC 9R45).", "Our DFT code, r²SCAN DFPT Γ-point phonons with their ground state (12 atoms, 3×3×3 k-mesh): 3.7 min on one H100 GPU.", "pydefect, finite-size charge corrections, 8 runs: 2 to 4 s each on 4 vCPUs, summing to 23 s.", "Its runs, timed or not, include those on the perfect crystal, and any on an element, but not those behind its hull of competing phases."]}}